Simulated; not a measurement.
{"formula": "Zn2Ni3O8", "space_group": "P6_3mc", "property": "surface energy and band edges", "of": {"face": "(1 0 -1 3)", "terminations": ["NiO2 (out of NiO6), with ZnNi2O6 at 1.21 Å beneath it as cut", "2 O, with Ni at 0.37 Å, 4 O (out of NiO6) at 0.82 Å and ZnO2 at 1.26 Å beneath it as cut"]}, "method": {"name": "r²SCAN+U (U = 2.4 eV on Ni) on a slab", "program": "dft"}, "notes": ["The cut isn't flat, but goes round some atoms.", "The cut breaks 10.2 Zn–O (1.89 to 2.13 Å) and 6.1 Ni–O (1.89 to 1.91 Å) bonds per nm², for the two new faces together.", "The slab's two sides differ, so its energy and stress are their means, and any pair of numbers is in the order of the terminations.", "With a U, the d or f electrons at a face may have several states, and no other was sought.", "The slab is bare and stoichiometric. A learned potential (PET-OMat) chose its cut.", "The remaining notes are on the crystal's structure and ground state.", "In a compound of low-spin Fe, Co or Ni without moments, the gap in r²SCAN+U can be too wide as well as too narrow."], "caution": "Some of these results are doubtful; see the notes after them.", "values": {"mean_surface_energy_J_per_m2": null, "ionisation_energy_eV": null, "electron_affinity_eV": null}, "structure": {"cell": {"a": 5.658, "c": 9.08}, "sites": [["Zn", "2b", "1/3", "2/3", 0], ["Zn", "2b", "1/3", "2/3", 0.384], ["Ni", "6c", 0.1647, 0.8353, 0.6728], ["O", "2a", 0, 0, 0.0706], ["O", "2b", "1/3", "2/3", 0.7782], ["O", "6c", 0.1554, 0.8446, 0.2786], ["O", "6c", 0.4813, 0.5187, 0.5554]], "relaxed_in": "r²SCAN+U (U = 2.4 eV on Ni)", "starting_structure": "a calculated one from the Alexandria database", "slab": {"atoms": 156, "thickness_A": 15.5, "surface_cell": {"a": 5.66, "b": 17.51, "gamma": 80.7}}}, "ground_state": {"method": "r²SCAN+U", "program": "dft", "energy_above_hull_meV_per_atom": 104, "magnetic_order": "none"}, "notes_on_the_results": {"notes": ["As cut, the slab has an electric field inside, from a polar cut or from charge that passes between its sides, and it wasn't relaxed. Another termination of this face needn't have one. Such a field tilts a slab's levels, and makes its energy depend on its thickness. So its figures are unreliable, and none is given as a value.", "The remaining notes are on the crystal's structure and ground state.", "Another structure of this formula, one from the Materials Project in space group C2/m, lies 22 meV per atom below the crystal."], "on_the_method": {"known_error": "None applies, since it gives no value."}}, "run_times": {"this_property": ["The learned potential PET-OMat, first guess at the structure, which DFT may not use (26 atoms): 10 s on 4 vCPUs (AMD EPYC).", "The learned potential PET-OMat, screening and relaxations of candidate slabs, 8 runs: from 10 s (at most 128 atoms) to 5.7 min (at most 200 atoms, 5 faces) on 16 vCPUs, summing to 21 min.", "r²SCAN+U single point, 28 runs: from 19 s (26 atoms, 800 k-points) to 22 min (156 atoms, 40 k-points, cell with vacuum) on 16 vCPUs, summing to 2.4 h.", "r²SCAN+U single point, 3 runs (26 atoms): from 36 s (100 k-points) to 3.0 min (165 k-points) on 4 vCPUs (Intel Xeon), summing to 5.8 min.", "r²SCAN+U single point, 2 runs (234 atoms, 30 k-points, cell with vacuum): 16 min each on 32 vCPUs (Intel Xeon).", "r²SCAN+U relaxation in a fixed cell, 6 runs (cell with vacuum): from 66 s (78 atoms, 12 k-points, 12 steps) to 4.8 min (130 atoms, 28 k-points, 4 steps) on 16 vCPUs, summing to 16 min.", "r²SCAN+U single point with band energies, 2 runs (130 atoms, 60 k-points, bands at 18 k-points, cell with vacuum): 5.1 to 8.2 min each on 16 vCPUs.", "r²SCAN+U single point with band energies, 2 runs (26 atoms, bands at 1 k-point): 28 s (75 k-points) and 37 s (100 k-points) on 4 vCPUs (Intel Xeon).", "HSE06 single point with band energies (26 atoms, 75 k-points, bands at 1 k-point): 32 s on 16 vCPUs (AMD EPYC).", "HSE06 single point, 2 runs (78 atoms, 12 k-points, cell with vacuum): 4.2 to 4.4 min each on 16 vCPUs (AMD EPYC).", "Together these used 71 vCPU-hours.", "These runs were for 10 cuts of its faces together."]}}